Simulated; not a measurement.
{"formula": "K3InP2", "space_group": "Ibam", "property": "large polarons", "method": {"name": "r²SCAN+rVV10, by Fröhlich's model and Feynman's solution of it, from the band masses, the Born charges and the vibrations at Γ, with the response to a field in r²SCAN", "program": "dft", "known_error": "In our tests on six simple semiconductors and halides, the electrons' coupling lay within 20% of the value that follows from measurements in five (listed by Devreese, arXiv:cond-mat/0004497) and was half of it in CuCl (whose measured phonon we took from memory), and holes, edges of d or f bands and compounds of Pb, Bi or Po weren't tested."}, "notes": ["Spin–orbit coupling is left out. Where an edge is made of the levels of In, other than s levels, it can change that carrier's mass severalfold, and the other values change with the mass.", "Masses are in electron masses, at the polar phonons' energy from each band edge, and α is the Fröhlich coupling. The model leaves out short-range forces, which can trap a carrier whatever its α.", "Here k is in the reciprocal vectors of the cell that is given.", "The remaining notes are on the crystal's structure and ground state.", "The gap in r²SCAN+rVV10 is typically 20 to 30% too narrow, by our tests."], "caution": "Some of these results are doubtful; see the notes after them.", "values": {"electron_frohlich_coupling": 0.925, "electron_polaron_binding_meV": 23, "electron_polaron_mass_m_e": 0.23, "hole_frohlich_coupling": 2.77, "hole_polaron_binding_meV": 71, "hole_polaron_mass_m_e": 3.1, "mean_longitudinal_polar_phonon_meV": 25}, "structure": {"cell": {"a": 7.57, "b": 14.45, "c": 6.755}, "sites": [["K", "4a", 0, 0, 0.25], ["K", "8j", 0.207, 0.3174, 0], ["In", "4b", 0.5, 0, 0.25], ["P", "8j", 0.1905, 0.5982, 0]], "relaxed_in": "r²SCAN+rVV10", "starting_structure": "a calculated one from the Materials Project"}, "ground_state": {"method": "r²SCAN+rVV10", "program": "dft", "energy_above_hull_meV_per_atom": 0, "magnetic_order": "none"}, "notes_on_the_results": {"notes": ["ε∞ is 5.72 and ε₀ is 11.6, and 1/ε∞ − 1/ε₀, as a mean over directions, is 0.0864. The longitudinal polar modes that screen most lie between 9 and 35 meV. One mean stands for them only roughly.", "Electrons, at Γ: the conductivity mass is 0.19, and α uses ⟨√m⟩² = 0.19. Summed over the polar modes, α is 0.93, and with a mean phonon of 25 meV the length √(ħ/2mω) is 28.2 Å. The polaron is bound by 23.2 meV, and its mass is 0.23.", "Holes, at a point near k = (0, 0.31, 0): the conductivity mass is 1.6, and α uses ⟨√m⟩² = 1.8. Summed over the polar modes, α is 2.77, and with a mean phonon of 25 meV the length √(ħ/2mω) is 9.3 Å. The polaron is bound by 71.5 meV, and its mass is 3.1. With the band's anisotropy, the coupling is taken to add to the polaron's mass as α = 3.16 would in a round band. By direction and band, the masses run from about 1.1 to 5.1 or more, so one mass stands for them only roughly. Another valley at a point near k = (0.25, 0, 0.3), 0.07 eV further from the gap, is left out.", "With so narrow a calculated gap, ε∞ and a light band's mass can be far off, and the polarons' values with them."]}, "run_times": {"this_property": ["r²SCAN+rVV10 finite-difference Γ-point phonons with their ground state (12 atoms, 72 k-points): 72 s on 16 vCPUs (AMD EPYC).", "r²SCAN DFPT permittivity and Born charges with their ground state (12 atoms, 72 k-points, further k-points of its own for the field's response): 57 s on 16 vCPUs (AMD EPYC).", "r²SCAN+rVV10 single point with band energies, 2 runs (12 atoms, 32 k-points): 9 s (bands at 99 k-points) and 10 s (bands at 56 k-points) on 16 vCPUs (AMD EPYC).", "r²SCAN+rVV10 single point with band energies, 4 runs (12 atoms, 32 k-points): from 6 s (bands at 1 k-point) to 9 s (bands at 15 k-points) on 4 vCPUs (AMD EPYC), summing to 33 s.", "Together these used 42 vCPU-minutes."]}}